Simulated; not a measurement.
{"formula": "YPt5Ge2", "space_group": "Immm", "property": "electric field gradients and quadrupole couplings", "method": {"name": "r²SCAN", "program": "dft", "known_error": "These runs use's own PAW data, which differ from the ground state's."}, "notes": ["The gradients are for atoms at rest. Vzz is the tensor's principal value of largest size. A coupling is the size of eQVzz/h, for the isotope's tabulated quadrupole moment Q (Stone, IAEA, INDC(NDS)-0833, 2021). A site's number counts its element's sites in the structure's order.", "Spin–orbit coupling is left out, which can move the gradients at and beside Pt. In our tests it moved some heavy elements' by next to nothing, and Bi's in Bi₂Se₃ by over half."], "caution": "Some of these results are doubtful; see the notes after them.", "values": {"sites": {"Y": {"Vzz_1e21_V_per_m2": 6.33, "asymmetry": 0.04}, "Pt1": {"Vzz_1e21_V_per_m2": -1.07, "asymmetry": 0.29, "Vzz_axis": "along a"}, "Pt2": {"Vzz_1e21_V_per_m2": 6.19, "asymmetry": 0.53, "Vzz_axis": "along a"}, "Ge": {"Vzz_1e21_V_per_m2": 9.79, "asymmetry": 0.39, "isotope": "73Ge", "quadrupole_coupling_size_MHz": 46.4, "highest_NQR_line_MHz": 7.64}}}, "structure": {"cell": {"a": 3.885, "b": 7.159, "c": 9.893}, "sites": [["Y", "2a", 0, 0, 0], ["Pt", "2d", 0.5, 0, 0.5], ["Pt", "8l", 0, 0.2023, 0.3583], ["Ge", "4j", 0.5, 0, 0.25]], "relaxed_in": "r²SCAN", "starting_structure": "a calculated one from the Alexandria database"}, "ground_state": {"method": "r²SCAN", "program": "dft", "energy_above_hull_meV_per_atom": 58, "magnetic_order": "none"}, "notes_on_the_results": {"notes": ["At Pt1, a coarser mesh of k-points changes the gradient by 20%.", "By Löwdin's projections in the DFT code, Pt1's d orbitals hold 8.98 electrons, and dxy + dx²−y² − (dxz + dyz)/2 − dz² is +0.03, with z along the axis of Vzz; Pt2's d orbitals hold 9.01 electrons, and dxy + dx²−y² − (dxz + dyz)/2 − dz² is −0.07, with z along the axis of Vzz. These counts move charge from anions to cations, so they compare only between sites with like neighbours, and to about 0.03 electron. A positive imbalance makes Vzz more positive, but uneven p orbitals, which aren't counted, often outweigh it.", "The gradient at Pt1 and Pt2 is what is left of large parts that cancel.", "At Y and Ge, a coarser mesh of k-points may change the gradient by up to a quarter, or by 0.04 × 10²¹ V/m² where it is small.", "We haven't compared a gradient at Pt1 and Pt2 with measurement, so the known error doesn't cover it."]}, "run_times": {"this_property": ["r²SCAN single point with electric field gradients (8 atoms, 3,600 k-points): 89 s on 4 vCPUs (Intel Xeon).", "r²SCAN single point with electric field gradients on a coarser k-mesh as a check (8 atoms, 1,536 k-points): 58 s on 4 vCPUs (Intel Xeon).", "r²SCAN single point (8 atoms, 640 k-points): 45 s on 4 vCPUs (Intel Xeon).", "Together these used 13 vCPU-minutes."]}}